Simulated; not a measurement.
{"formula": "Tb3ONSe2", "space_group": "C2/m", "property": "point defect", "of": {"defect": "N vacancy"}, "method": {"name": "HSE06 supercell at one k-point, with the atoms held where r²SCAN left them after a search in PBEsol, and corrected for its size", "program": "VASP 6.6.1, with our DFT code for the band gap and the permittivities, and pydefect 0.10.1 for the correction", "known_error": "Seven anion vacancies' levels were 0.5 eV from measured ones on average."}, "notes": ["Charges from +3 to +1 were calculated, in a supercell of 56 atoms whose images lie 9.7 Å apart. There, at one mean-value k-point, away from Γ, VASP relaxed six defect structures with PBEsol, and then, with r²SCAN, the best at each charge that the defect held. A relaxation stops, often at its first step in the second functional, once it is predicted to gain under 4 meV more in the first or 8 meV in the second, and that gain is counted. One that runs out of steps may have up to 50 meV left. The size correction (after Kumagai and Oba) uses a static permittivity of 13.0 to 16.6 by axis.", "The remaining notes are on the crystal's structure and ground state.", "Tb is calculated as trivalent, with its 4f electrons held in the core, so their moment and levels are left out. Its PAW file is pslibrary's, regenerated with an added f projector that was set by agreement with VASP.", "Tb's filled 4f level can really lie above the anions' bands, and narrow the gap greatly.", "The gap in r²SCAN is usually too narrow, unless a real 4f level lies inside it."], "caution": "Some of these results are doubtful; see the notes after them.", "values": {"host_band_gap_eV": 2.94, "stable_charges": [3, 2, 1, 0], "further_charges_may_be_stable": true, "transition_levels": [{"charges": "+3/+2", "above_valence_band_eV": 1.13, "below_conduction_band_eV": 1.8}, {"charges": "+2/+1", "above_valence_band_eV": 1.8, "below_conduction_band_eV": 1.14}, {"charges": "+1/0", "above_valence_band_eV": null, "below_conduction_band_eV": null}]}, "structure": {"cell": {"a": 15.548, "b": 3.914, "c": 9.753, "beta": 98.17}, "sites": [["Tb", "4i", 0.0476, 0, 0.2586], ["Tb", "4i", 0.1943, 0, 0.675], ["Tb", "4i", 0.3926, 0, 0.0555], ["O", "4i", 0.4627, 0, 0.8623], ["N", "4i", 0.0952, 0, 0.811], ["Se", "4i", 0.2141, 0, 0.1497], ["Se", "4i", 0.3702, 0, 0.5289]], "relaxed_in": "r²SCAN", "starting_structure": "a calculated one from the Materials Project"}, "ground_state": {"method": "r²SCAN", "program": "our DFT code", "energy_above_hull_meV_per_atom": 2, "magnetic_order_without_4f_moments": "none"}, "notes_on_the_results": {"notes": ["VASP then ran HSE06 on three of the defect's structures and on the perfect cell, with the atoms held. Those are the states that were stable in r²SCAN or might become so, and the hybrid hasn't tested any other charge. The valence-band top is the perfect cell's highest level, moved by r²SCAN's step from its k-point to the true top, and the gap of 2.9 eV is HSE06's by our DFT code. The 4f electrons of Tb are held in the core, so any band edge, level or trapping that they would bring is left out.", "As the Fermi level rises through the gap, the defect's charge goes from +3 to +2, then +1, then 0. (+3/+2) lies 1.13 eV above the valence-band top and 1.80 eV below the conduction-band bottom. (+2/+1) lies 1.80 eV above the valence-band top and 1.14 eV below the conduction-band bottom. (+1/0) isn't settled: at a charge of 0, its electron might trap itself in so polar a crystal, and no distortion that would trap it was calculated. It isn't known whether the defect can turn negative.", "Counting from the valence-band top, the study from r²SCAN's energies, in the same gap, has (+3/+2) at 1.02 eV; (+2/+1) at 1.76 eV; (+1/0) not settled.", "At a charge of +3, its 4 nearest Tb (at first 2.17 to 2.34 Å away) move by 0.3 to 0.7 Å outwards. At a charge of +2, with one unpaired electron and 82% of the atoms' spin on four Tb, its 4 nearest Tb (at first 2.17 to 2.34 Å away) move by 0.2 to 0.5 Å outwards. At a charge of +1, its 4 nearest Tb (at first 2.17 to 2.34 Å away) move by 0.1 to 0.3 Å outwards.", "HSE06 often makes so wide a gap too narrow, by a few tenths of an eV or, in the widest, by over 2 eV, so levels may lie further from one edge or both than is given, and one just inside the true gap may be missed."]}, "run_times": {"this_property": ["Our DFT code, r²SCAN single point (14 atoms, 36 k-points): 11 s on 4 vCPUs (AMD EPYC).", "Our DFT code, HSE06 single point with band energies (14 atoms, 36 k-points, bands at 2 k-points): 2.6 min on 16 vCPUs (AMD EPYC).", "Our DFT code, r²SCAN single point with band energies (14 atoms, 81 k-points, bands at 4 k-points): 24 s on 4 vCPUs (AMD EPYC).", "Our DFT code, r²SCAN DFPT Γ-point phonons, permittivity and Born charges with their ground state (14 atoms, 60 k-points, 768-point k-mesh for the field's response in a reduced basis): 24 min on 16 vCPUs (AMD EPYC).", "pydefect, finite-size charge corrections, 12 runs: 2 to 4 s each on 4 vCPUs, summing to 32 s.", "Its runs, timed or not, include those on the perfect crystal, and the semilocal search for the defect's structures."]}}